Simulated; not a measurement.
{"formula": "ScAl3", "space_group": "I4/mmm", "property": "plasma frequency and Fermi velocity", "method": {"name": "r²SCAN", "program": "The DFT code and BoltzTraP2 26.3.1", "known_error": "In our tests on 28 metals, its plasma frequencies missed the measured ones by 13% in the median and were mostly too high, most of all in the magnets Fe and FeSn, at 1.7 and 2.6 times the measured."}, "notes": ["BoltzTraP2 interpolated the bands from 351 irreducible k-points. The sums over the Fermi surface are at 300 K, without spin–orbit coupling. The plasma frequency is Drude's, unscreened. All electrons are taken to have one mean free path λ, which isn't calculated. Correlations that make electrons heavier are left out."], "structure": {"cell": {"a": 4.024, "c": 17.122}, "sites": [["Sc", "4e", 0, 0, 0.1191], ["Al", "4c", 0, 0.5, 0], ["Al", "4d", 0, 0.5, 0.25], ["Al", "4e", 0, 0, 0.3743]], "relaxed_in": "r²SCAN", "starting_structure": "a calculated one from the Alexandria database"}, "values": {"plasma_frequency_eV": 4.77, "rms_fermi_velocity_1e5_m_per_s": 6.0, "resistivity_times_mean_free_path_1e-16_ohm_m2": 13.6, "lowest_plasma_frequency_eV": 4.57, "highest_plasma_frequency_eV": 4.87, "resistivity_times_mean_free_path_along_best_axis_1e-16_ohm_m2": 13.0, "resistivity_times_mean_free_path_along_worst_axis_1e-16_ohm_m2": 15.0}, "ground_state": {"method": "r²SCAN", "program": "dft", "energy_above_hull_meV_per_atom": 53, "magnetic_order": "none"}, "notes_on_the_results": {"notes": ["The plasma frequency is 4.87 eV in the ab plane and 4.57 along c, with a root mean square of 4.77.", "The resistivity times λ is 13.0 × 10⁻¹⁶ Ω m² in the ab plane and 15.0 along c, with a harmonic mean of 13.6.", "The remaining notes are on the crystal's structure and ground state.", "The crystal lies 53 meV per atom above another structure of this formula, one from the Materials Project in space group Pm-3m."]}, "run_times": {"this_property": ["r²SCAN single point with band energies, 2 runs (8 atoms, 400 k-points): 5 s (bands at 60 k-points) and 7 s (bands at 157 k-points) on 4 vCPUs (AMD EPYC).", "r²SCAN single point with band energies, 3 runs (8 atoms, 400 k-points): from 7 s to 9 s (both of those: bands at 320 k-points) on 16 vCPUs (AMD EPYC), summing to 24 s.", "BoltzTraP2, band interpolation and Boltzmann transport, 3 runs (8 atoms, 5 bands): from 4 s (157 irreducible k-points) to 6 s (351 irreducible k-points) on 4 vCPUs (AMD EPYC), summing to 15 s.", "Together these used 8.2 vCPU-minutes."]}}